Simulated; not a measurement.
{"formula": "Sc5Ru4Hg", "space_group": "P4/mmm", "property": "electric field gradients and quadrupole couplings", "method": {"name": "r²SCAN", "program": "dft", "known_error": "These runs use's own PAW data, which differ from the ground state's."}, "notes": ["The gradients are for atoms at rest. Vzz is the tensor's principal value of largest size. A coupling is the size of eQVzz/h, for the isotope's tabulated quadrupole moment Q (Stone, IAEA, INDC(NDS)-0833, 2021). A site's number counts its element's sites in the structure's order.", "Spin–orbit coupling is left out, which can move the gradients at and beside Hg. In our tests it moved some heavy elements' by next to nothing, and Bi's in Bi₂Se₃ by over half.", "We haven't compared a gradient at Hg with measurement, so the known error doesn't cover it."], "caution": "Some of these results are doubtful; see the notes after them.", "values": {"sites": {"Sc1": {"Vzz_1e21_V_per_m2": 0.15, "asymmetry": 0.0, "isotope": "45Sc", "quadrupole_coupling_size_MHz": 0.822, "highest_NQR_line_MHz": 0.176}, "Sc2": {"Vzz_1e21_V_per_m2": 0.03}, "Sc3": {"Vzz_1e21_V_per_m2": 1.34, "asymmetry": 0.0, "isotope": "45Sc", "quadrupole_coupling_size_MHz": 7.15, "highest_NQR_line_MHz": 1.53}, "Ru1": {"Vzz_1e21_V_per_m2": -0.71, "asymmetry": 0.0, "isotope": "101Ru", "quadrupole_coupling_size_MHz": 7.88, "highest_NQR_line_MHz": 2.36}, "Ru2": {"Vzz_1e21_V_per_m2": 4.24, "asymmetry": 0.0, "isotope": "101Ru", "quadrupole_coupling_size_MHz": 47.1, "highest_NQR_line_MHz": 14.1}, "Hg": {"Vzz_1e21_V_per_m2": -15.7, "asymmetry": 0.0, "Vzz_axis": "along c", "isotope": "201Hg", "quadrupole_coupling_size_MHz": 147, "highest_NQR_line_MHz": 73.3}}}, "structure": {"cell": {"a": 3.228, "c": 16.613}, "sites": [["Sc", "1a", 0, 0, 0], ["Sc", "2g", 0, 0, 0.1892], ["Sc", "2g", 0, 0, 0.3767], ["Ru", "2h", 0.5, 0.5, 0.0965], ["Ru", "2h", 0.5, 0.5, 0.2897], ["Hg", "1d", 0.5, 0.5, 0.5]], "relaxed_in": "r²SCAN", "starting_structure": "a calculated one from the Open Quantum Materials Database"}, "ground_state": {"method": "r²SCAN", "program": "dft", "energy_above_hull_meV_per_atom": 2, "magnetic_order": "none"}, "notes_on_the_results": {"notes": ["At Sc1, Sc2, Sc3, Ru1 and Ru2, a coarser mesh of k-points may change the gradient by up to a quarter, or by 0.04 × 10²¹ V/m² where it is small.", "At Sc2 the asymmetry comes out as 0.00, and 45Sc's coupling and highest NQR line as 0.167 and 0.036 MHz. Only Vzz is given as a value, and it shows only that the gradient is near zero, since in a metal so small a one may be mostly the k-mesh's noise."]}, "run_times": {"this_property": ["r²SCAN single point with electric field gradients (10 atoms, 2,352 k-points): 50 s on 4 vCPUs (Intel Xeon).", "r²SCAN single point with electric field gradients on a coarser k-mesh as a check (10 atoms, 1,176 k-points): 96 s on 4 vCPUs (Intel Xeon).", "Together these used 9.7 vCPU-minutes."]}}